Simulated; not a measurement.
{"material": "amorphous Si₀.₆Nb₀.₄O₂.₂ on InP", "family": "amorphous insulators on silicon, germanium and other cubic channels", "design": {"channel": "InP", "host": "Si", "guest": "Nb", "share": 0.4, "nitrogen": 0}, "what": "one periodic stack of amorphous Si₀.₆Nb₀.₄O₂.₂ and InP(001), with two interfaces", "formula": "In48Nb18O111P40Si27", "method": "A stack is periodic, with two abrupt interfaces on InP(001), and has no native oxide, interlayer, hydrogen or fixed charge. Both of the channel's faces end in In. The insulator has just enough extra anions to take the electrons of the faces' cut bonds. The insulator was melted and quenched between the faces by the learned potential PET-MAD, with every mass set to 25 u, under restraints that keep the channel whole, its back bonds free of anions, the anions apart and the film unpolarised. Then r²SCAN relaxed it for up to about eight steps at one k-point, with the channel's inner planes held, and lined up the two sides by the potentials at their atoms. The insulator's edges are medians over 6 cells of the glass alone, which PET-MAD quenched and r²SCAN relaxed. They are from PBE0 with 1/ε∞ of exact exchange, in one snapshot of PET-MAD's zero-point and 300 K vibrations. The channel's edges are HSE06's at r²SCAN's lattice, with the valence edge raised as spin–orbit coupling raises r²SCAN's. The code is our DFT code, but for the channel's lattice and spin–orbit shift and the glass's ε∞, which are VASP's.", "check_against_measurements": {"summary": "This method failed its check, against internal photoemission from one group on 12 channels and photoemission from seven groups on silicon. Between channels, a change in the insulator's conduction edge over the channel's valence edge was 0.68 eV off (root mean square), where 0.5 was allowed and predicting no change gives 0.70. A change of insulator was 0.69 eV off for electrons, against 0.64, and 0.87 for holes, against 0.92. Without silica, both were about twice as far off as predicting no change. Against internal photoemission, the conduction edges of insulators other than silica lay 0.5 eV too low on silicon, on average, and 0.5 eV too high on germanium. Barriers for holes were 0.7 eV too high on average, and Al₂O₃'s and HfO₂'s on silicon 0.9 to 2.3 eV too high. Nine of the alloy channels weren't compared, SiGe among them. The channel's gap, which the barrier for electrons subtracts, is unchecked, as are the density, the permittivity and the bonds.", "properties": {}}, "caveats": ["The potential feels no long-range field, and it sets where the ions near the interface end up, and so the interface's dipole. Melting eight pairs again in r²SCAN moved their mean barriers by up to 0.7 eV, and the standard errors leave that out.", "A stack has a gap if r²SCAN gives it over 0.3 eV at its one k-point. The others are averaged in, and the mean is unsound if they are the majority.", "By our own rule, a cell is partly crystallised if its cations' strongest Bragg peak is over half a perfect crystal's. Glassy ones have 0.15 to 0.4 of it, and some lie between.", "The hybrid's gaps of these glasses can miss those of real films by about 2 eV either way. Silica's is 9.9 eV against a measured 8.9 (Afanas'ev and Stesmans, 2000)."], "this_stack": {"electron_barrier_ev": 1.808, "hole_barrier_ev": 3.528, "r2scan_gap_at_one_k_point_ev": 1.698}, "mean_of_all_stacks": {"electron_barrier_ev": 1.752, "hole_barrier_ev": 3.585, "percent_with_a_gap": 100.0}, "partly_crystallised": false, "strongest_bragg_peak_of_the_cations": 0.163, "mean_atom_of_the_channel_faces": {"bonds_to_insulator_anions": 2.375, "bonds_to_insulator_cations": 0.188, "bonds_along_the_face": 0.0, "share_with_under_four_bonds": 0.0}, "largest_force_left_ev_angstrom": 0.116, "quench_ps": 13.8, "structure_from_learned_potential": {"lattice_angstrom": [[11.81, 0.0, 0.0], [0.0, 11.81, 0.0], [0.0, 0.0, 35.453]], "sites_fractional": [["In", 0.0171, 0.0037, 0.4254], ["In", 0.2379, 0.2453, 0.4227], ["In", 0.0071, 0.4885, 0.414], ["In", 0.2571, 0.7386, 0.4145], ["In", 0.4668, 0.969, 0.4182], ["In", 0.7639, 0.2576, 0.4062], ["In", 0.4664, 0.4844, 0.4164], ["In", 0.7663, 0.7735, 0.4138], ["P", 0.1284, 0.3636, 0.3718], ["P", 0.369, 0.1225, 0.3787], ["P", 0.1241, 0.8706, 0.3781], ["P", 0.3762, 0.6194, 0.3704], ["P", 0.6166, 0.3794, 0.3759], ["P", 0.8885, 0.1152, 0.3733], ["P", 0.6224, 0.8786, 0.3734], ["P", 0.8846, 0.6283, 0.3766], ["In", 0.9992, 0.2472, 0.3315], ["In", 0.2471, 0.9984, 0.3343], ["In", 0.004, 0.7512, 0.333], ["In", 0.2461, 0.4958, 0.3319], ["In", 0.4969, 0.2451, 0.3342], ["In", 0.7508, 0.0017, 0.3329], ["In", 0.5032, 0.75, 0.3323], ["In", 0.7505, 0.5048, 0.3345], ["P", 0.125, 0.125, 0.2915], ["P", 0.375, 0.375, 0.2915], ["P", 0.125, 0.625, 0.2915], ["P", 0.375, 0.875, 0.2915], ["P", 0.625, 0.125, 0.2915], ["P", 0.875, 0.375, 0.2915], ["P", 0.625, 0.625, 0.2915], ["P", 0.875, 0.875, 0.2915], ["In", 0.0, 0.0, 0.2498], ["In", 0.25, 0.25, 0.2498], ["In", 0.0, 0.5, 0.2498], ["In", 0.25, 0.75, 0.2498], ["In", 0.5, 0.0, 0.2498], ["In", 0.75, 0.25, 0.2498], ["In", 0.5, 0.5, 0.2498], ["In", 0.75, 0.75, 0.2498], ["P", 0.125, 0.375, 0.2082], ["P", 0.375, 0.125, 0.2082], ["P", 0.125, 0.875, 0.2082], ["P", 0.375, 0.625, 0.2082], ["P", 0.625, 0.375, 0.2082], ["P", 0.875, 0.125, 0.2082], ["P", 0.625, 0.875, 0.2082], ["P", 0.875, 0.625, 0.2082], ["In", 0.0, 0.25, 0.1666], ["In", 0.25, 0.0, 0.1666], ["In", 0.0, 0.75, 0.1666], ["In", 0.25, 0.5, 0.1666], ["In", 0.5, 0.25, 0.1666], ["In", 0.75, 0.0, 0.1666], ["In", 0.5, 0.75, 0.1666], ["In", 0.75, 0.5, 0.1666], ["P", 0.125, 0.125, 0.1249], ["P", 0.375, 0.375, 0.1249], ["P", 0.125, 0.625, 0.1249], ["P", 0.375, 0.875, 0.1249], ["P", 0.625, 0.125, 0.1249], ["P", 0.875, 0.375, 0.1249], ["P", 0.625, 0.625, 0.1249], ["P", 0.875, 0.875, 0.1249], ["In", 0.9892, 0.0072, 0.081], ["In", 0.2484, 0.2523, 0.0836], ["In", 0.0043, 0.4979, 0.0822], ["In", 0.242, 0.7592, 0.0859], ["In", 0.5015, 0.0001, 0.0841], ["In", 0.7552, 0.2473, 0.0836], ["In", 0.4993, 0.5049, 0.0848], ["In", 0.7547, 0.7475, 0.0805], ["P", 0.1327, 0.3767, 0.0397], ["P", 0.3692, 0.1206, 0.043], ["P", 0.1205, 0.877, 0.0442], ["P", 0.3749, 0.639, 0.0483], ["P", 0.6357, 0.3877, 0.0443], ["P", 0.8593, 0.1251, 0.0374], ["P", 0.6313, 0.8865, 0.0402], ["P", 0.8861, 0.6214, 0.0382], ["In", 0.0069, 0.2387, 0.0008], ["In", 0.2158, 0.0136, 0.9988], ["In", 0.0406, 0.7273, 0.9974], ["In", 0.2583, 0.5209, 0.004], ["In", 0.5126, 0.2442, 0.0129], ["In", 0.7019, 0.0155, 0.9847], ["In", 0.4713, 0.7863, 0.0078], ["In", 0.7829, 0.4728, 0.9964], ["O", 0.2838, 0.3556, 0.7245], ["O", 0.5825, 0.6324, 0.668], ["O", 0.6361, 0.0313, 0.5842], ["O", 0.8654, 0.1444, 0.4707], ["Nb", 0.1518, 0.239, 0.7103], ["Si", 0.3854, 0.6288, 0.7973], ["Si", 0.366, 0.199, 0.9253], ["O", 0.2219, 0.368, 0.7956], ["Nb", 0.6322, 0.3314, 0.8485], ["O", 0.4087, 0.8026, 0.4395], ["O", 0.8414, 0.9252, 0.4416], ["O", 0.3556, 0.0898, 0.9537], ["O", 0.6145, 0.8093, 0.8545], ["O", 0.7115, 0.608, 0.9613], ["O", 0.2241, 0.242, 0.5715], ["O", 0.5256, 0.5318, 0.4669], ["O", 0.392, 0.153, 0.884], ["O", 0.619, 0.4831, 0.5859], ["O", 0.0951, 0.4281, 0.9227], ["O", 0.4333, 0.1126, 0.5737], ["O", 0.1157, 0.1321, 0.9767], ["O", 0.3794, 0.9815, 0.4752], ["Si", 0.746, 0.0369, 0.5575], ["Si", 0.8051, 0.6577, 0.9309], ["O", 0.2109, 0.835, 0.5914], ["O", 0.6501, 0.92, 0.7804], ["Si", 0.4649, 0.8762, 0.6535], ["O", 0.8923, 0.0493, 0.6464], ["O", 0.2671, 0.6937, 0.7899], ["Nb", 0.5429, 0.8518, 0.8151], ["O", 0.6502, 0.191, 0.9738], ["O", 0.1052, 0.3825, 0.6885], ["Si", 0.1907, 0.3616, 0.8982], ["O", 0.0989, 0.2188, 0.7583], ["O", 0.3531, 0.8939, 0.9801], ["O", 0.8263, 0.7906, 0.9316], ["O", 0.2673, 0.1278, 0.7063], ["O", 0.4389, 0.5682, 0.6159], ["O", 0.8833, 0.3586, 0.4406], ["Si", 0.5046, 0.9975, 0.5761], ["O", 0.2615, 0.5264, 0.5006], ["Si", 0.1674, 0.6687, 0.7599], ["O", 0.7037, 0.5397, 0.5116], ["Si", 0.9581, 0.7209, 0.8108], ["O", 0.5532, 0.9698, 0.9554], ["O", 0.8824, 0.7396, 0.5107], ["O", 0.5965, 0.9256, 0.4615], ["O", 0.8095, 0.9165, 0.5605], ["O", 0.6634, 0.1319, 0.4338], ["O", 0.2748, 0.1365, 0.8195], ["O", 0.0027, 0.8512, 0.6931], ["Si", 0.2906, 0.0351, 0.6734], ["O", 0.1559, 0.6218, 0.9754], ["O", 0.0746, 0.0551, 0.6039], ["Nb", 0.7574, 0.8457, 0.7514], ["O", 0.9044, 0.4449, 0.8873], ["O", 0.4252, 0.4826, 0.9779], ["O", 0.4647, 0.9159, 0.6102], ["Nb", 0.7507, 0.5148, 0.5603], ["O", 0.1812, 0.529, 0.6291], ["O", 0.178, 0.0457, 0.8884], ["O", 0.0085, 0.8235, 0.8347], ["O", 0.4861, 0.7183, 0.7895], ["O", 0.1775, 0.7622, 0.7269], ["O", 0.6467, 0.4061, 0.9537], ["Si", 0.3336, 0.6031, 0.5293], ["Nb", 0.9023, 0.7815, 0.5566], ["O", 0.3571, 0.7282, 0.511], ["O", 0.0283, 0.6725, 0.5768], ["Nb", 0.5369, 0.5491, 0.9502], ["O", 0.9131, 0.3813, 0.9643], ["O", 0.2173, 0.9093, 0.8386], ["O", 0.0469, 0.6706, 0.7806], ["Si", 0.9973, 0.1307, 0.6329], ["Si", 0.6145, 0.2779, 0.9401], ["O", 0.3666, 0.5494, 0.684], ["O", 0.297, 0.3236, 0.647], ["O", 0.4001, 0.7542, 0.656], ["Si", 0.2715, 0.4407, 0.7605], ["O", 0.4741, 0.2716, 0.9431], ["O", 0.7798, 0.7629, 0.6592], ["Nb", 0.0715, 0.9668, 0.8561], ["Si", 0.6295, 0.6109, 0.4788], ["O", 0.4396, 0.9639, 0.8283], ["O", 0.3852, 0.511, 0.7731], ["O", 0.9788, 0.2637, 0.5279], ["O", 0.5819, 0.7272, 0.4987], ["O", 0.4472, 0.5385, 0.5431], ["O", 0.8388, 0.3818, 0.5668], ["O", 0.8188, 0.1502, 0.565], ["Nb", 0.3392, 0.2236, 0.5997], ["O", 0.1556, 0.9725, 0.4606], ["O", 0.6824, 0.7315, 0.7245], ["O", 0.9499, 0.8436, 0.6166], ["Si", 0.2545, 0.0405, 0.4834], ["Nb", 0.7249, 0.0224, 0.4637], ["O", 0.5046, 0.6965, 0.9589], ["O", 0.857, 0.7748, 0.7845], ["O", 0.2678, 0.1723, 0.4738], ["Si", 0.9037, 0.2579, 0.5668], ["O", 0.7125, 0.6419, 0.4452], ["O", 0.2866, 0.4485, 0.8827], ["O", 0.5906, 0.8566, 0.6699], ["Si", 0.1362, 0.8187, 0.6879], ["O", 0.1861, 0.5402, 0.7439], ["O", 0.805, 0.6485, 0.5778], ["Si", 0.6591, 0.7413, 0.6791], ["O", 0.0317, 0.8878, 0.5433], ["Nb", 0.4639, 0.835, 0.4934], ["O", 0.1354, 0.2948, 0.8627], ["Nb", 0.3211, 0.0089, 0.8638], ["O", 0.4104, 0.9715, 0.6802], ["Si", 0.2101, 0.4847, 0.4612], ["O", 0.309, 0.4117, 0.4387], ["O", 0.2589, 0.625, 0.5661], ["O", 0.6548, 0.2589, 0.8972], ["O", 0.6514, 0.2319, 0.8147], ["O", 0.4927, 0.9191, 0.538], ["Si", 0.4476, 0.6245, 0.6572], ["O", 0.2909, 0.0968, 0.6331], ["O", 0.7007, 0.0533, 0.5145], ["Nb", 0.9691, 0.2594, 0.4728], ["O", 0.9645, 0.9459, 0.8954], ["Nb", 0.1559, 0.2233, 0.8142], ["O", 0.7622, 0.6151, 0.8899], ["O", 0.4377, 0.3552, 0.5885], ["O", 0.0179, 0.8587, 0.9611], ["O", 0.3842, 0.9261, 0.905], ["Nb", 0.2412, 0.4482, 0.6695], ["O", 0.9068, 0.6118, 0.8338], ["O", 0.8088, 0.9352, 0.7149], ["O", 0.9257, 0.5899, 0.9408], ["Nb", 0.8874, 0.8892, 0.6592], ["O", 0.8382, 0.0032, 0.952], ["O", 0.4941, 0.5228, 0.9007], ["O", 0.7389, 0.4523, 0.8397], ["O", 0.0468, 0.0949, 0.8252], ["Nb", 0.1579, 0.6756, 0.6033], ["O", 0.0942, 0.4071, 0.4641], ["O", 0.1431, 0.7285, 0.6544], ["Si", 0.9629, 0.459, 0.929], ["Si", 0.8304, 0.5327, 0.8612], ["O", 0.3934, 0.596, 0.8414], ["O", 0.2566, 0.28, 0.9278], ["Si", 0.4795, 0.482, 0.5835], ["O", 0.1649, 0.5945, 0.4366], ["O", 0.479, 0.3858, 0.8455], ["Si", 0.4081, 0.4855, 0.8667], ["O", 0.2308, 0.0182, 0.5294], ["O", 0.1965, 0.9359, 0.6769], ["O", 0.9643, 0.2422, 0.6077], ["Si", 0.9134, 0.9013, 0.9359], ["Nb", 0.1435, 0.9576, 0.5686], ["O", 0.0644, 0.1831, 0.4398], ["Si", 0.4218, 0.9651, 0.9473], ["O", 0.0622, 0.167, 0.6716]]}, "structure_after_r2scan": {"lattice_angstrom": [[11.81, 0.0, 0.0], [0.0, 11.81, 0.0], [0.0, 0.0, 35.453]], "sites_fractional": [["In", 0.0126, 0.0036, 0.4237], ["In", 0.2361, 0.2438, 0.4241], ["In", 0.0033, 0.4834, 0.4151], ["In", 0.2528, 0.7344, 0.4142], ["In", 0.4641, 0.9678, 0.4183], ["In", 0.7585, 0.2535, 0.408], ["In", 0.4622, 0.4806, 0.417], ["In", 0.7616, 0.7657, 0.4124], ["P", 0.1268, 0.3623, 0.3727], ["P", 0.368, 0.1227, 0.3796], ["P", 0.1232, 0.8697, 0.3778], ["P", 0.3742, 0.6165, 0.3708], ["P", 0.6145, 0.3773, 0.3765], ["P", 0.8846, 0.1151, 0.3736], ["P", 0.6186, 0.8763, 0.3735], ["P", 0.8848, 0.624, 0.3765], ["In", 0.9981, 0.2461, 0.3318], ["In", 0.2472, 0.9981, 0.3345], ["In", 0.0034, 0.7501, 0.3328], ["In", 0.2438, 0.4937, 0.3319], ["In", 0.496, 0.244, 0.3342], ["In", 0.7485, 0.9993, 0.333], ["In", 0.5006, 0.7478, 0.3322], ["In", 0.7486, 0.5021, 0.3345], ["P", 0.125, 0.125, 0.2915], ["P", 0.375, 0.375, 0.2915], ["P", 0.125, 0.625, 0.2915], ["P", 0.375, 0.875, 0.2915], ["P", 0.625, 0.125, 0.2915], ["P", 0.875, 0.375, 0.2915], ["P", 0.625, 0.625, 0.2915], ["P", 0.875, 0.875, 0.2915], ["In", 0.0, 0.0, 0.2498], ["In", 0.25, 0.25, 0.2498], ["In", 0.0, 0.5, 0.2498], ["In", 0.25, 0.75, 0.2498], ["In", 0.5, 0.0, 0.2498], ["In", 0.75, 0.25, 0.2498], ["In", 0.5, 0.5, 0.2498], ["In", 0.75, 0.75, 0.2498], ["P", 0.125, 0.375, 0.2082], ["P", 0.375, 0.125, 0.2082], ["P", 0.125, 0.875, 0.2082], ["P", 0.375, 0.625, 0.2082], ["P", 0.625, 0.375, 0.2082], ["P", 0.875, 0.125, 0.2082], ["P", 0.625, 0.875, 0.2082], ["P", 0.875, 0.625, 0.2082], ["In", 0.0, 0.25, 0.1666], ["In", 0.25, 0.0, 0.1666], ["In", 0.0, 0.75, 0.1666], ["In", 0.25, 0.5, 0.1666], ["In", 0.5, 0.25, 0.1666], ["In", 0.75, 0.0, 0.1666], ["In", 0.5, 0.75, 0.1666], ["In", 0.75, 0.5, 0.1666], ["P", 0.125, 0.125, 0.1249], ["P", 0.375, 0.375, 0.1249], ["P", 0.125, 0.625, 0.1249], ["P", 0.375, 0.875, 0.1249], ["P", 0.625, 0.125, 0.1249], ["P", 0.875, 0.375, 0.1249], ["P", 0.625, 0.625, 0.1249], ["P", 0.875, 0.875, 0.1249], ["In", 0.9877, 0.0074, 0.0807], ["In", 0.2468, 0.2527, 0.0837], ["In", 0.0015, 0.5, 0.0824], ["In", 0.2416, 0.7591, 0.0857], ["In", 0.4983, 0.0044, 0.0832], ["In", 0.7561, 0.2449, 0.0832], ["In", 0.5005, 0.5047, 0.0844], ["In", 0.7531, 0.7483, 0.0806], ["P", 0.1261, 0.3741, 0.0399], ["P", 0.3701, 0.1297, 0.0409], ["P", 0.1188, 0.8766, 0.0434], ["P", 0.3741, 0.6379, 0.0475], ["P", 0.6379, 0.3857, 0.0439], ["P", 0.8534, 0.1188, 0.0361], ["P", 0.6243, 0.8845, 0.0397], ["P", 0.8852, 0.6251, 0.0377], ["In", 0.0016, 0.2347, 0.0011], ["In", 0.2177, 0.0185, 0.0009], ["In", 0.04, 0.728, 0.9965], ["In", 0.2528, 0.5174, 0.0059], ["In", 0.4954, 0.2721, 0.008], ["In", 0.6815, 0.0101, 0.9833], ["In", 0.4647, 0.7874, 0.0055], ["In", 0.7839, 0.4723, 0.9981], ["O", 0.2645, 0.3449, 0.7235], ["O", 0.5671, 0.6197, 0.6663], ["O", 0.621, 0.0357, 0.5811], ["O", 0.8668, 0.134, 0.4706], ["Nb", 0.1377, 0.2292, 0.7093], ["Si", 0.3667, 0.6138, 0.7963], ["Si", 0.354, 0.191, 0.9202], ["O", 0.1979, 0.3573, 0.7942], ["Nb", 0.6223, 0.3184, 0.8461], ["O", 0.4067, 0.7991, 0.4386], ["O", 0.837, 0.9186, 0.4387], ["O", 0.3538, 0.0854, 0.9501], ["O", 0.594, 0.7937, 0.8483], ["O", 0.7002, 0.594, 0.9611], ["O", 0.2054, 0.2295, 0.5709], ["O", 0.5249, 0.5245, 0.4673], ["O", 0.3669, 0.141, 0.8786], ["O", 0.6072, 0.4687, 0.585], ["O", 0.0838, 0.4217, 0.9207], ["O", 0.4119, 0.0966, 0.5724], ["O", 0.114, 0.1311, 0.9772], ["O", 0.3711, 0.975, 0.4752], ["Si", 0.7415, 0.0228, 0.5607], ["Si", 0.7906, 0.6466, 0.9301], ["O", 0.1956, 0.8336, 0.5924], ["O", 0.6245, 0.9071, 0.7748], ["Si", 0.4475, 0.8609, 0.6521], ["O", 0.8794, 0.0357, 0.6456], ["O", 0.2445, 0.6745, 0.792], ["Nb", 0.5194, 0.8386, 0.81], ["O", 0.6245, 0.1806, 0.9707], ["O", 0.0941, 0.3719, 0.6844], ["Si", 0.1761, 0.3523, 0.8957], ["O", 0.0785, 0.2084, 0.7562], ["O", 0.3389, 0.889, 0.9781], ["O", 0.8057, 0.7803, 0.9307], ["O", 0.2519, 0.1173, 0.7049], ["O", 0.4227, 0.5338, 0.6181], ["O", 0.8779, 0.3519, 0.4421], ["Si", 0.4933, 0.9888, 0.5749], ["O", 0.2505, 0.5228, 0.5034], ["Si", 0.1478, 0.6576, 0.7603], ["O", 0.7015, 0.5353, 0.5119], ["Si", 0.9378, 0.7114, 0.8101], ["O", 0.5392, 0.9453, 0.9532], ["O", 0.8508, 0.7493, 0.5144], ["O", 0.5908, 0.9241, 0.4614], ["O", 0.7987, 0.9057, 0.5751], ["O", 0.6637, 0.1326, 0.4382], ["O", 0.2492, 0.125, 0.8164], ["O", 0.9809, 0.8286, 0.6946], ["Si", 0.2673, 0.0219, 0.6722], ["O", 0.1512, 0.6154, 0.9754], ["O", 0.0573, 0.0505, 0.6027], ["Nb", 0.7407, 0.8342, 0.7493], ["O", 0.8913, 0.4352, 0.8868], ["O", 0.4293, 0.4465, 0.9834], ["O", 0.4634, 0.9073, 0.6101], ["Nb", 0.7409, 0.5038, 0.5609], ["O", 0.167, 0.5218, 0.6264], ["O", 0.1561, 0.0301, 0.8874], ["O", 0.9886, 0.8129, 0.8342], ["O", 0.4614, 0.706, 0.7844], ["O", 0.1637, 0.7534, 0.728], ["O", 0.6385, 0.391, 0.9485], ["Si", 0.3258, 0.6015, 0.5304], ["Nb", 0.8887, 0.7739, 0.5602], ["O", 0.3531, 0.7212, 0.5096], ["O", 0.0214, 0.6657, 0.5735], ["Nb", 0.5284, 0.5266, 0.9516], ["O", 0.9064, 0.3776, 0.9644], ["O", 0.1919, 0.9035, 0.8345], ["O", 0.0249, 0.6631, 0.779], ["Si", 0.9814, 0.122, 0.6328], ["Si", 0.6036, 0.264, 0.9348], ["O", 0.3475, 0.5428, 0.6846], ["O", 0.2902, 0.3145, 0.6446], ["O", 0.3863, 0.737, 0.6493], ["Si", 0.2494, 0.4293, 0.7595], ["O", 0.4638, 0.2676, 0.9323], ["O", 0.7581, 0.758, 0.6545], ["Nb", 0.0473, 0.9585, 0.8549], ["Si", 0.6283, 0.6051, 0.4786], ["O", 0.4153, 0.947, 0.8254], ["O", 0.3646, 0.4962, 0.7722], ["O", 0.9724, 0.2528, 0.5288], ["O", 0.5792, 0.7216, 0.4976], ["O", 0.4376, 0.5337, 0.5442], ["O", 0.8274, 0.3705, 0.5658], ["O", 0.8115, 0.139, 0.5653], ["Nb", 0.3224, 0.211, 0.598], ["O", 0.1482, 0.9705, 0.4596], ["O", 0.6776, 0.7134, 0.7221], ["O", 0.9563, 0.8246, 0.6199], ["Si", 0.2471, 0.035, 0.4833], ["Nb", 0.7265, 0.0125, 0.4636], ["O", 0.4889, 0.6696, 0.9628], ["O", 0.8343, 0.7659, 0.7849], ["O", 0.2618, 0.1678, 0.4751], ["Si", 0.8946, 0.2479, 0.5668], ["O", 0.7117, 0.6338, 0.4447], ["O", 0.2697, 0.4377, 0.8781], ["O", 0.5666, 0.8415, 0.6735], ["Si", 0.1166, 0.8068, 0.6891], ["O", 0.1645, 0.5297, 0.7435], ["O", 0.7985, 0.6344, 0.58], ["Si", 0.6435, 0.729, 0.6776], ["O", 0.0146, 0.8834, 0.5443], ["Nb", 0.4605, 0.8287, 0.4917], ["O", 0.1166, 0.2824, 0.8617], ["Nb", 0.2985, 0.9962, 0.8609], ["O", 0.3824, 0.95, 0.6784], ["Si", 0.2047, 0.4826, 0.4629], ["O", 0.3049, 0.4105, 0.4408], ["O", 0.2563, 0.6308, 0.5681], ["O", 0.652, 0.2387, 0.893], ["O", 0.6362, 0.2253, 0.81], ["O", 0.4865, 0.9089, 0.5375], ["Si", 0.4322, 0.6082, 0.656], ["O", 0.2707, 0.0844, 0.632], ["O", 0.7239, 0.0107, 0.5157], ["Nb", 0.9667, 0.2527, 0.4732], ["O", 0.9391, 0.9371, 0.8937], ["Nb", 0.131, 0.2129, 0.8127], ["O", 0.7459, 0.6023, 0.8894], ["O", 0.4245, 0.3366, 0.583], ["O", 0.9988, 0.8494, 0.9587], ["O", 0.3654, 0.9169, 0.9024], ["Nb", 0.2282, 0.4388, 0.6659], ["O", 0.8911, 0.6017, 0.8335], ["O", 0.7927, 0.9233, 0.7128], ["O", 0.9137, 0.5832, 0.9391], ["Nb", 0.8742, 0.8757, 0.6581], ["O", 0.8183, 0.9936, 0.9511], ["O", 0.4677, 0.5125, 0.9037], ["O", 0.7279, 0.4402, 0.838], ["O", 0.0206, 0.0871, 0.8245], ["Nb", 0.1457, 0.6739, 0.6034], ["O", 0.0887, 0.4053, 0.4655], ["O", 0.1358, 0.7173, 0.6557], ["Si", 0.9519, 0.4521, 0.928], ["Si", 0.8157, 0.5212, 0.8606], ["O", 0.3886, 0.5847, 0.8401], ["O", 0.2445, 0.2713, 0.9249], ["Si", 0.4679, 0.4638, 0.5822], ["O", 0.1616, 0.5924, 0.4379], ["O", 0.4703, 0.3755, 0.8468], ["Si", 0.3957, 0.475, 0.8666], ["O", 0.218, 0.0096, 0.5286], ["O", 0.167, 0.9292, 0.6778], ["O", 0.949, 0.2361, 0.6089], ["Si", 0.8924, 0.8915, 0.9348], ["Nb", 0.1294, 0.9541, 0.5682], ["O", 0.0614, 0.1835, 0.4386], ["Si", 0.4076, 0.9557, 0.9444], ["O", 0.0456, 0.1563, 0.6715]]}, "definitions": "The barrier for holes is the channel's valence edge less the insulator's, and that for electrons is the insulator's conduction edge less the channel's. By our own rule, the glass's valence edge passes over one filled level for every 20 anions, which in oxides usually puts it 0.2 to 0.7 eV under the highest, and with nitrogen can put it further. Its conduction edge passes over up to as many empty levels that are spread over fewer than ten atoms.", "run_times": ["r²SCAN and HSE06 on the channel's crystal in our DFT code (8 atoms): 28 s on 16 vCPUs (AMD EPYC).", "melt, quench and vibrations of the glass with PET-MAD, 6 runs (112 atoms): 2,250 to 2,415 s each on 4 vCPUs (AMD EPYC).", "r²SCAN relaxation of the glass in our DFT code, 6 runs (112 atoms): 151 to 645 s each on 16 vCPUs (AMD EPYC, Intel Xeon).", "levels of the glass in our DFT code, once with HSE06 and twice with dielectric-dependent PBE0, 6 runs (112 atoms): 336 to 1,456 s each on 16 vCPUs (AMD EPYC, Intel Xeon).", "melt and quench of the insulator on the channel with PET-MAD, 10 runs (244 atoms): 510 to 2,086 s each on 16 vCPUs (AMD EPYC, Intel Xeon).", "r²SCAN relaxation of the stack in our DFT code, 10 runs (244 atoms): 252 to 697 s each on 16 vCPUs (AMD EPYC, Intel Xeon)."]}